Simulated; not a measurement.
{"step": "WO2F2* → WO2F* + F*", "covered_by": "O*, 6 in the cell, or 4.8 a nm²", "face": "tetragonal WSi₂(112)", "about": "Part of a network of reactions for the thermal atomic layer deposition of WSi2 on itself. The slab was cut from the crystal at rev-vdW-DF2's lattice (a = 3.226, c = 7.858 Å), and is 8.4 Å thick, with its lowest 57% of atoms held and Si outermost. In rev-vdW-DF2 it had the lowest surface energy of 19 endings of 9 low-index faces that aren't polar, each in its smallest cell, at chemical potentials midway between those of the film's equilibria with its two neighbouring solids. In rev-vdW-DF2's tests of this slab with Cl, CO and an adatom, a finer k-mesh than the energies' moved an energy of adsorption by up to 0.005 eV (0.3%), a wider cell (where the site was the same) by 0.04 eV (2.4%), and more held layers by 0.09 eV (5.5%), where the percentages are of those energies' mean size. Its outer atoms shift off their symmetric places, in patterns that lie within 0.02 eV a cell of one another. The film is taken to be this form of the crystal, though it may grow in another, or be amorphous.", "method": "Plane-wave PAW DFT in our DFT code. rev-vdW-DF2 made the structures and vibrations, from starts that learned potentials proposed, and r²SCAN+rVV10, optB88-vdW and RPBE are single points on those structures. optB88-vdW is close kin to rev-vdW-DF2, so their agreement shows little. RPBE has no dispersion, so it binds large fragments too weakly, to the slab and to each other. A star marks what is adsorbed. Energies are electronic, with no zero-point energy unless they say so. PET-MAD ran with D3 dispersion. The slab is W24Si60, with its lowest 48 atoms held, in a cell of 1.24 nm² by 25 Å, with a dipole correction. Its k-mesh is 2×2 shifted for structures and 3×3 for energies, which are extrapolated from a Gaussian smearing of 0.2 eV. Each energy had a search for lower electronic states. rev-vdW-DF2's also tested for a magnet, and the other methods have spin only where it found one. In a bond or a structure the slab's atoms are marked (s) and the layer's (l), and z is from the slab's highest atom under the layer alone. Atoms count as bonded within 1.22 times the sum of their covalent radii plus 0.1 Å, and hollows of different stacking aren't told apart. Wavenumbers are with the slab held still, so by the reduced mass the stretch of a bond to one of its atoms is too low, by up to about half where that atom is much the lighter. The layer is held still too, so the stretch of a heavy atom's bond to one of its light atoms can be several times too low. The layer's copies are spectators, and whatever the equation names is added to them. Every structure has that same count, which stay whole on the slab but are arranged anew, and its energy is taken against the layer alone, as its own search arranged it, which needn't be the lowest way. What is added can squeeze the spectators into the rest of a small cell, which can cost more than on a wide face at this coverage. Only a metal atom that is added, bare or in a complex, may bond to spectators, and not if one of its ligands is their like. Any other bond to one counts as another species, and so as another step. Whether such a layer would form, or last at a process's temperature, isn't tested here. Each reactant and product is at its lowest found, in a cell of its own with the whole layer.", "the_layer_alone_in_rev-vdW-DF2": {"copies_by_their_bonds": {"O to 2 Si": 5, "O to 2 Si and 1 W": 1}}, "search": "The learned potential PET-MAD began 18 scans and 40 guesses with the bonds half made, tried tops in 64 further arrangements of the spectators, and refined the lowest. DFT tried 2 of its lowest paths, and a lower one may exist. Moves between sites, of the spectators too, are taken to be faster than the step.", "known_errors": ["Against 15 barriers of small molecules on Ru, Rh, Ir and NiAl, derived from measurements (three are those of functionals that match molecular beams, one of them RPBE), the mean absolute error was 0.41 eV (46% of the mean size) in rev-vdW-DF2, 0.50 (55%) in r²SCAN+rVV10, 0.35 (39%) in optB88-vdW and 0.16 (18%) in RPBE. On average rev-vdW-DF2 put the 7 from the gas 0.56 eV (77%) too low, the 5 splittings on the surface 0.29 eV (31%) too low and the 3 recombinations 0.28 eV (22%) too high. In rev-vdW-DF2, 29 differences between them of over 0.2 eV (0.87 on average) were 58% off, and 86% had the right sign. So rev-vdW-DF2 missed our pass mark (0.2 eV and 25%, with differences under 50% off and 85% right in sign). RPBE met it. Trends between faces are barely tested. No measured case had a halogen, a precursor or a large ligand, or was on Mo or a silicide.", "In all 26 whole reactions that were checked against tabulated enthalpies (of metal halides, carbonyls and RuO₄), all four methods put the way from the gaseous precursor to the film too far uphill, by a mean 1.6 to 1.9 eV a molecule (47% to 57% of the mean size). Their spread doesn't show this error, and how it's shared among the steps is unknown.", "That check is of clean faces. Among spectators only two values were checked, water's binding among O on Ru and CO's barrier to burning among O on Rh (with 0.44 of a layer, against the measured 0.5), and the mean absolute error was 0.18 eV (20% of the mean size) in rev-vdW-DF2, 0.33 (37%) in r²SCAN+rVV10, 0.18 (21%) in optB88-vdW and 0.27 (30%) in RPBE. These are too few for a pass.", "A lower arrangement may exist. A fragment that is no step's reactant has seldom had such a start.", "Of 161 random states and tops on covered faces, a search twice as long from another seed found one lower by over 0.1 eV for 29 (18%), by 1.12 eV at most, and only a higher one for 25. It found one for 1 of the 2 that had none.", "In 14 random cases with no spin in the narrower cells, VASP's r²SCAN+rVV10 gave the saddles' heights over their two ends within 0.008 eV of this program's on average (1.0% of their mean size), and 0.04 eV at worst."], "outcome": "The top is a saddle that was converged on DFT's forces, with a negative curvature along its mode. DFT relaxations from its two sides gave the structures before and after it. Those could stop at 0.05 eV/Å, so either may be a shelf and no true minimum.", "top_above_the_reactants_eV": {"covered": {"rev-vdW-DF2": 0.42, "r²SCAN+rVV10": 0.55, "optB88-vdW": 0.43, "RPBE": 0.55, "range": "0.13 eV, 27% of their mean size (0.13 eV without RPBE)"}, "clean": {"rev-vdW-DF2": 0.38, "r²SCAN+rVV10": 0.43, "optB88-vdW": 0.38, "RPBE": 0.46}}, "top_above_the_free_molecule_eV": {"covered": {"rev-vdW-DF2": -2.84, "r²SCAN+rVV10": -3.31, "optB88-vdW": -2.99, "RPBE": -1.3, "range": "2.01 eV, 77% of their mean size (0.47 eV without RPBE)", "signs": "agree"}, "clean": {"rev-vdW-DF2": -2.62, "r²SCAN+rVV10": -3.04, "optB88-vdW": -2.68, "RPBE": -1.34}}, "top_above_the_products_eV": {"covered": {"rev-vdW-DF2": 0.92, "r²SCAN+rVV10": 1.08, "optB88-vdW": 0.98, "RPBE": 0.96, "range": "0.16 eV, 16% of their mean size (0.16 eV without RPBE)"}, "clean": {"rev-vdW-DF2": 1.22, "r²SCAN+rVV10": 1.41, "optB88-vdW": 1.13, "RPBE": 1.39}}, "reaction_energy_eV": {"covered": {"rev-vdW-DF2": -0.49, "r²SCAN+rVV10": -0.53, "optB88-vdW": -0.56, "RPBE": -0.41, "range": "0.15 eV, 30% of their mean size (0.07 eV without RPBE)", "signs": "agree"}, "clean": {"rev-vdW-DF2": -0.84, "r²SCAN+rVV10": -0.99, "optB88-vdW": -0.75, "RPBE": -0.92}}, "rise_of_the_top_from_the_clean_face_eV": {"rev-vdW-DF2": -0.23, "r²SCAN+rVV10": -0.27, "optB88-vdW": -0.31, "RPBE": 0.04, "range": "0.35 eV, 165% of their mean size (0.08 eV without RPBE)", "signs": "differ, but only by RPBE's"}, "rates": {"about": "By transition-state theory, at kT/h over the highest in free energy of the top and the two sides, with no tunnelling, diffusion or count of equivalent paths. Where two fragments meet, a constant is per site, and is to be multiplied by both coverages. The adsorbate's atoms vibrate harmonically on a rigid slab, with imaginary modes and those under 50 cm⁻¹ raised to that, which understates the entropy of what is loosely bound. They leave out the layer's own vibrations and the entropy of its arrangements.", "°C": [200, 300, 400], "forward": {"rev-vdW-DF2_zero_point_change_to_the_top_eV": -0.02, "rev-vdW-DF2_prefactor_over_the_top_at_300_°C_per_s": "4.1e+12", "log10_rate_constant_per_s": {"rev-vdW-DF2": [8.3, 9.1, 9.6], "r²SCAN+rVV10": [6.9, 7.9, 8.6], "optB88-vdW": [8.3, 9.0, 9.6], "RPBE": [6.9, 8.0, 8.7], "range": [1.4, 1.2, 1.0], "range_without_RPBE": [1.4, 1.2, 1.0]}}, "backward": {"rev-vdW-DF2_zero_point_change_to_the_top_eV": -0.01, "rev-vdW-DF2_prefactor_over_the_top_at_300_°C_per_s": "3.7e+12", "log10_rate_constant_per_s": {"rev-vdW-DF2": [2.9, 4.6, 5.8], "r²SCAN+rVV10": [1.1, 3.1, 4.6], "optB88-vdW": [2.2, 4.0, 5.3], "RPBE": [2.5, 4.3, 5.5], "range": [1.8, 1.5, 1.2], "range_without_RPBE": [1.8, 1.5, 1.2]}}, "from_the_gas": {"about": "Of an ideal gas that is trapped at every collision, and then either leaves or takes this step, on 15 sites a nm². It assumes a free way to where the path begins, which may be a ready hole in the layer, so the real chance may be orders of magnitude lower.", "collisions_per_site_and_s_at_10_Pa": [5100.0, 4600.0, 4200.0], "log10_chance_per_collision_if_the_way_in_is_free": {"rev-vdW-DF2": [0.0, 0.0, 0.0], "r²SCAN+rVV10": [0.0, 0.0, 0.0], "optB88-vdW": [0.0, 0.0, 0.0], "RPBE": [0.0, 0.0, 0.0], "range": [0.0, 0.0, 0.0], "range_without_RPBE": [0.0, 0.0, 0.0]}}}, "in_rev-vdW-DF2": {"apart": {"WO2F2*": "W to 3 Si and 1 W; F to 1 Si; O to 1 Si (×2)", "WO2F*": "W to 4 Si and 1 W; O to 1 Si (×2)", "F*": "F to 1 Si"}, "along_the_path": {"before": {"eV_against_the_top_on_the_structures_mesh": -0.04, "parting_W1–F2_Å": 1.89, "bonded": "W to 4 Si and 1 W; O to 1 Si (×2)"}, "top": {"eV_against_the_top_on_the_structures_mesh": 0.0, "parting_W1–F2_Å": 1.96, "bonded": "W to 4 Si and 1 W; F to 1 Si; O to 1 Si (×2)"}, "after": {"eV_against_the_top_on_the_structures_mesh": -0.59, "parting_W1–F2_Å": 3.22, "bonded": "W to 3 Si and 1 W; F to 1 Si; O to 1 Si (×2)"}}, "at_the_top": {"bonds_to_the_slab_Å": {"W1–W(s)": [2.52], "W1–Si(s)": [2.74, 2.91, 2.94, 3.03], "F2–Si(s)": [2.26], "O4–Si(s)": [1.69], "O5–Si(s)": [1.66]}, "own_bonds_Å": {"W1–F2": 1.96, "W1–F3": 1.89, "W1–O4": 1.91, "W1–O5": 1.96}, "bader_charge_e": -1.98, "bader_charges_e": {"W1": 1.98, "F2": -0.68, "F3": -0.63, "O4": -1.29, "O5": -1.36}, "work_function_eV": {"the_layer_alone": 5.0, "with_it": 5.23}, "wavenumbers_cm-1": "37 84 118 138 177 202 228 299 349 501 556 590 611 634 650", "to_the_nearest_spectators_Å": ["O4–O(l) 2.62", "O4–O(l) 2.96", "W1–O(l) 3.39"], "structure_Å": "W1 0.00 0.00 1.02; F2 1.26 -1.42 1.51; F3 -1.17 1.35 1.63; O4 -1.35 -1.29 1.43; O5 1.51 1.18 1.44; W(s) 0.13 -0.24 -1.48; Si(s) 2.14 -1.44 -0.57; Si(s) -0.78 2.10 -0.89; Si(s) 2.44 1.27 0.06; Si(s) -1.35 -2.15 -0.02; O(l) -0.32 -3.45 0.36; O(l) -3.83 0.02 0.48; O(l) 3.28 -0.34 0.23"}}, "doubts": ["The barrier to getting through the layer from the gas has no estimate here, and may be what limits this step.", "Some of these results are doubtful; see the notes after them."], "notes_on_the_results": {"doubts": ["WO2F2*, with the layer, moves an atom of the slab by about 0.99 Å, so it doesn't simply lie on the face as that was cut.", "WO2F*, with the layer, moves an atom of the slab by about 1.0 Å, so it doesn't simply lie on the face as that was cut.", "F*, with the layer, moves an atom of the slab by about 0.84 Å, so it doesn't simply lie on the face as that was cut.", "On a rigid slab the saddle has no imaginary mode, so its lowest one is left out of the rates.", "The top, with the layer, moves an atom of the slab by about 0.83 Å, so it doesn't simply lie on the face as that was cut."]}, "run_times": ["a search for a fragment's layers with the learned potential PET-MAD (113 atoms): 4,256 s on 16 vCPUs (AMD EPYC).", "anneals by molecular dynamics, and relaxations with a learned potential, and not DFT (90 atoms): 123 s on one shared H100.", "relaxations with a learned potential, and not DFT (90 atoms): 1 s on one shared H100.", "rev-vdW-DF2 relaxation of a slab in our DFT code, 5 runs (90 atoms): 82 to 148 s each on 16 vCPUs (AMD EPYC, Intel Xeon).", "rev-vdW-DF2 single point on a slab in our DFT code, with a search for lower electronic states, 3 runs (90 to 95 atoms): 22 to 249 s each on 16 vCPUs (AMD EPYC).", "a search for a fragment's poses with the learned potential PET-MAD (89 atoms): 862 s on 16 vCPUs (AMD EPYC).", "a search for a step's saddles with the learned potential PET-MAD, 2 runs (89 to 95 atoms): 935 to 1,966 s each on 16 vCPUs (AMD EPYC, Intel Xeon).", "a search for a fragment's poses among spectators with the learned potential PET-MAD (95 atoms): 495 s on 16 vCPUs (Intel Xeon).", "rev-vdW-DF2 search for a saddle and its ends in our DFT code, with the learned potential PET-MAD choosing the steps (95 atoms): 1,108 s on 16 vCPUs (Intel Xeon).", "r²SCAN+rVV10 single point on a slab in our DFT code, with a search for lower electronic states, 2 runs (90 to 95 atoms): 150 to 255 s each on 16 vCPUs (AMD EPYC, Intel Xeon).", "optB88-vdW single point on a slab in our DFT code, with a search for lower electronic states, 2 runs (90 to 95 atoms): 41 to 72 s each on 16 vCPUs (AMD EPYC).", "RPBE single point on a slab in our DFT code, with a search for lower electronic states, 2 runs (90 to 95 atoms): 28 to 51 s each on 16 vCPUs (AMD EPYC).", "rev-vdW-DF2 force constants of an adsorbate by finite differences in our DFT code (95 atoms): 964 s on 16 vCPUs (Intel Xeon)."]}